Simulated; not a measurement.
{"formula": "Zn2Sn2AsP3", "space_group": "C2", "property": "Bader charges", "method": {"name": "r²SCAN, with Bader's analysis of the density", "program": "our DFT code", "known_error": "In our tests on over 100 crystals, our DFT code's and VASP's mean charges of an element differed by 0.01 e in the median, and by about 0.3 e at most, in perchlorates, where our DFT code's match a calculation with all the electrons."}, "notes": ["A Bader charge is not an oxidation state: in a salt it's usually smaller, and in an alloy it also counts how the atoms share the space.", "Our own script averages the atoms' charges, and gives any maximum of the density on a bond between two like atoms of a non-metal or metalloid to those atoms.", "The values leave out spin–orbit coupling."], "structure": {"cell": {"a": 12.779, "b": 5.695, "c": 5.709, "beta": 116.54}, "sites": [["Zn", "4c", 0.1292, 0, 0.8696], ["Sn", "4c", 0.1258, 0.5119, 0.3793], ["As", "2a", 0, 0.2292, 0], ["P", "2b", 0, 0.7795, 0.5], ["P", "4c", 0.2501, 0.258, 0.7694]], "relaxed_in": "r²SCAN", "starting_structure": "a calculated one from the Open Quantum Materials Database"}, "values": {"mean_charges_e": {"Zn": 0.65, "Sn": 0.98, "As": -0.71, "P": -0.85}, "mean_basin_volumes_Å3": {"Zn": 15.1, "Sn": 22.6, "As": 29.1, "P": 27.1}}, "ground_state": {"method": "r²SCAN", "program": "our DFT code", "energy_above_hull_meV_per_atom": 3, "magnetic_order": "none"}, "notes_on_the_results": {"notes": ["The remaining notes are on the crystal's structure and ground state.", "At its size, the gap in r²SCAN is typically 20 to 40% too narrow, by our tests, and can be under half the real one."]}, "run_times": {"this_property": ["Our DFT code, r²SCAN single point with Bader charges (8 atoms, 200 k-points): 15 s on 4 vCPUs (AMD EPYC)."]}}